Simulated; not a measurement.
{"material": "amorphous Sr₀.₅Ti₀.₅O₀.₉₁N₀.₃₉ on GaN", "family": "amorphous insulators on GaN and silicon carbide", "design": {"channel": "GaN", "host": "Ti", "guest": "Sr", "share": 0.5, "nitrogen": 0.3}, "what": "one periodic stack of amorphous Sr₀.₅Ti₀.₅O₀.₉₁N₀.₃₉ and GaN(0001), with two interfaces", "formula": "Ga120Sr25Ti25H18N142O51", "method": "Quenched from the melt with the learned potential PET-MAD, and partly relaxed in r²SCAN with the channel's inner planes held. The barriers use this stack's line-up, HSE06 edges for the channel, and dielectric-dependent PBE0 edges for the vibrating glass. The channel is two mirrored halves, whose backs are capped with hydrogen and face each other across a gap.", "check_against_measurements": {"summary": "Barriers for holes were compared with 18 photoemission values from three groups, mostly of simple oxides on GaN. A change of insulator within one group's values was 0.63 eV off, against 1.03 eV for predicting no change, but among the metal oxides alone it was hardly better than predicting no change. Barriers for electrons failed the same check (1.6 eV off, no better than no change), and oxynitrides, the interface's own dipole and the other properties are unchecked.", "properties": {"barrier for holes": {"bar": "missed, with an error in a change of 0.63 eV, where 0.5 was allowed and predicting no change gives 1.03", "least_change_taken_as_resolved": "0.65 eV"}}, "failed": {"barrier for electrons": "an error in a change of 1.63 eV, against a bar of 0.50 and 1.60 for predicting no change"}}, "known_limit": "Against 12 measured cases on GaN and SiC, ten of this method's conduction edges were within about 0.8 eV, as often high as low. MgO's was about 3 eV too low, and that of an oxide of Al and Ti 1.5 eV too high. So a change in the barrier for electrons between insulators was no better than predicting none.", "caveats": ["By our own rule, a cell is partly crystallised if its cations' strongest Bragg peak is over half a perfect crystal's. Glassy ones have 0.15 to 0.4 of it, and some lie between.", "The hybrid's gaps of these glasses can miss those of real films by about 2 eV either way. Silica's is 9.9 eV against a measured 8.9 (Afanas'ev and Stesmans, 2000), and MgO's barriers on GaN are 2.3 eV for holes and 0.1 for electrons, against a measured 1.2 and 2.8 (Supardan and colleagues, 2019)."], "against_photoemission": "This very pair wasn't compared. In the check's TiO₂ on GaN, the insulator's conduction edge over the channel's valence edge is 0.53 eV above one group's measured value, and the barrier for holes is 0.34 eV above one group's measured value. Nitrogen moves the valence edge, and this design may miss by another amount.", "quench_ps": 13.8, "partly_crystallised": false, "strongest_bragg_peak_of_the_cations": 0.202, "barriers_ev": {"electrons": 1.172, "holes": -0.171}, "r2scan_gap_at_one_k_point_ev": 1.667, "largest_force_left_ev_angstrom": 0.096, "structure_from_learned_potential": {"lattice_angstrom": [[9.567, 5.524, 0.0], [-9.567, 5.524, 0.0], [0.0, 0.0, 49.923]], "sites_fractional": [["Ga", 0.0091, 0.509, 0.5603], ["Ga", 0.1773, 0.8451, 0.564], ["Ga", 0.981, 0.9866, 0.5629], ["Ga", 0.1722, 0.335, 0.568], ["Ga", 0.3444, 0.6721, 0.564], ["Ga", 0.3344, 0.1678, 0.5616], ["Ga", 0.5213, 0.5018, 0.5634], ["Ga", 0.6888, 0.8461, 0.5619], ["Ga", 0.511, 0.0142, 0.566], ["Ga", 0.6719, 0.3596, 0.5603], ["Ga", 0.8122, 0.6493, 0.5588], ["Ga", 0.8387, 0.1805, 0.5541], ["N", 0.1791, 0.6775, 0.55], ["N", 0.3423, 0.0043, 0.5496], ["N", 0.1578, 0.1601, 0.5525], ["N", 0.3436, 0.5007, 0.5525], ["N", 0.5135, 0.844, 0.5526], ["N", 0.4947, 0.3305, 0.5469], ["N", 0.6644, 0.6763, 0.5467], ["N", 0.8372, 0.0148, 0.5462], ["N", 0.6713, 0.183, 0.5502], ["N", 0.8465, 0.5046, 0.5458], ["N", 0.9955, 0.8256, 0.5511], ["N", 0.0119, 0.3421, 0.5494], ["Ga", 0.1692, 0.6694, 0.5106], ["Ga", 0.3346, 0.0004, 0.5106], ["Ga", 0.1651, 0.1665, 0.5116], ["Ga", 0.3353, 0.4998, 0.512], ["Ga", 0.5018, 0.8348, 0.5116], ["Ga", 0.4986, 0.3331, 0.509], ["Ga", 0.6651, 0.6672, 0.5087], ["Ga", 0.8336, 0.9998, 0.508], ["Ga", 0.6642, 0.168, 0.5098], ["Ga", 0.835, 0.5001, 0.5082], ["Ga", 0.0003, 0.8321, 0.5108], ["Ga", 0.0045, 0.3367, 0.5095], ["N", 0.0, 0.5, 0.4972], ["N", 0.1667, 0.8333, 0.4972], ["N", 0.0, 0.0, 0.4972], ["N", 0.1667, 0.3333, 0.4972], ["N", 0.3333, 0.6667, 0.4972], ["N", 0.3333, 0.1667, 0.4972], ["N", 0.5, 0.5, 0.4972], ["N", 0.6667, 0.8333, 0.4972], ["N", 0.5, 0.0, 0.4972], ["N", 0.6667, 0.3333, 0.4972], ["N", 0.8333, 0.6667, 0.4972], ["N", 0.8333, 0.1667, 0.4972], ["Ga", 0.0, 0.5, 0.458], ["Ga", 0.1667, 0.8333, 0.458], ["Ga", 0.0, 0.0, 0.458], ["Ga", 0.1667, 0.3333, 0.458], ["Ga", 0.3333, 0.6667, 0.458], ["Ga", 0.3333, 0.1667, 0.458], ["Ga", 0.5, 0.5, 0.458], ["Ga", 0.6667, 0.8333, 0.458], ["Ga", 0.5, 0.0, 0.458], ["Ga", 0.6667, 0.3333, 0.458], ["Ga", 0.8333, 0.6667, 0.458], ["Ga", 0.8333, 0.1667, 0.458], ["N", 0.1667, 0.6667, 0.4451], ["N", 0.3333, 1.0, 0.4451], ["N", 0.1667, 0.1667, 0.4451], ["N", 0.3333, 0.5, 0.4451], ["N", 0.5, 0.8333, 0.4451], ["N", 0.5, 0.3333, 0.4451], ["N", 0.6667, 0.6667, 0.4451], ["N", 0.8333, 1.0, 0.4451], ["N", 0.6667, 0.1667, 0.4451], ["N", 0.8333, 0.5, 0.4451], ["N", 0.0, 0.8333, 0.4451], ["N", 1.0, 0.3333, 0.4451], ["Ga", 0.1667, 0.6667, 0.4059], ["Ga", 0.3333, 1.0, 0.4059], ["Ga", 0.1667, 0.1667, 0.4059], ["Ga", 0.3333, 0.5, 0.4059], ["Ga", 0.5, 0.8333, 0.4059], ["Ga", 0.5, 0.3333, 0.4059], ["Ga", 0.6667, 0.6667, 0.4059], ["Ga", 0.8333, 1.0, 0.4059], ["Ga", 0.6667, 0.1667, 0.4059], ["Ga", 0.8333, 0.5, 0.4059], ["Ga", 0.0, 0.8333, 0.4059], ["Ga", 1.0, 0.3333, 0.4059], ["N", 0.0, 0.5, 0.3931], ["N", 0.1667, 0.8333, 0.3931], ["N", 0.0, 0.0, 0.3931], ["N", 0.1667, 0.3333, 0.3931], ["N", 0.3333, 0.6667, 0.3931], ["N", 0.3333, 0.1667, 0.3931], ["N", 0.5, 0.5, 0.3931], ["N", 0.6667, 0.8333, 0.3931], ["N", 0.5, 0.0, 0.3931], ["N", 0.6667, 0.3333, 0.3931], ["N", 0.8333, 0.6667, 0.3931], ["N", 0.8333, 0.1667, 0.3931], ["Ga", 0.0, 0.5, 0.3539], ["Ga", 0.1667, 0.8333, 0.3539], ["Ga", 0.0, 0.0, 0.3539], ["Ga", 0.1667, 0.3333, 0.3539], ["Ga", 0.3333, 0.6667, 0.3539], ["Ga", 0.3333, 0.1667, 0.3539], ["Ga", 0.5, 0.5, 0.3539], ["Ga", 0.6667, 0.8333, 0.3539], ["Ga", 0.5, 0.0, 0.3539], ["Ga", 0.6667, 0.3333, 0.3539], ["Ga", 0.8333, 0.6667, 0.3539], ["Ga", 0.8333, 0.1667, 0.3539], ["N", 0.1667, 0.6667, 0.3411], ["N", 0.3333, 1.0, 0.3411], ["N", 0.1667, 0.1667, 0.3411], ["N", 0.3333, 0.5, 0.3411], ["N", 0.5, 0.8333, 0.3411], ["N", 0.5, 0.3333, 0.3411], ["N", 0.6667, 0.6667, 0.3411], ["N", 0.8333, 1.0, 0.3411], ["N", 0.6667, 0.1667, 0.3411], ["N", 0.8333, 0.5, 0.3411], ["N", 0.0, 0.8333, 0.3411], ["N", 1.0, 0.3333, 0.3411], ["H", 0.3333, 1.0, 0.3207], ["H", 0.1667, 0.1667, 0.3207], ["H", 0.3333, 0.5, 0.3207], ["H", 0.5, 0.8333, 0.3207], ["H", 0.6667, 0.6667, 0.3207], ["H", 0.6667, 0.1667, 0.3207], ["H", 0.8333, 0.5, 0.3207], ["H", 0.0, 0.8333, 0.3207], ["H", 1.0, 0.3333, 0.3207], ["Ga", 0.0044, 0.5058, 0.9973], ["Ga", 0.17, 0.8365, 0.997], ["Ga", 0.9989, 0.0002, 0.9972], ["Ga", 0.1641, 0.3343, 0.0082], ["Ga", 0.3337, 0.6697, 0.998], ["Ga", 0.3367, 0.1666, 0.0006], ["Ga", 0.5016, 0.4982, 0.9966], ["Ga", 0.6725, 0.8345, 0.9983], ["Ga", 0.4993, 0.9996, 0.0039], ["Ga", 0.6669, 0.3328, 0.0002], ["Ga", 0.8359, 0.6679, 0.0075], ["Ga", 0.8275, 0.1599, 1.0], ["N", 0.169, 0.6704, 0.0125], ["N", 0.3292, 0.9987, 0.014], ["N", 0.1672, 0.1666, 0.0124], ["N", 0.3349, 0.5023, 0.0118], ["N", 0.5032, 0.8307, 0.0123], ["N", 0.5015, 0.3355, 0.0129], ["N", 0.6657, 0.6645, 0.0126], ["N", 0.8362, 0.9991, 0.0131], ["N", 0.6688, 0.1688, 0.0142], ["N", 0.8351, 0.4991, 0.0127], ["N", 0.0032, 0.8369, 0.0124], ["N", 0.9952, 0.3331, 0.0123], ["Ga", 0.1674, 0.6678, 0.0512], ["Ga", 0.3319, 0.9991, 0.0524], ["Ga", 0.1667, 0.1642, 0.0525], ["Ga", 0.3364, 0.5033, 0.0521], ["Ga", 0.5005, 0.8322, 0.0517], ["Ga", 0.5004, 0.3341, 0.0517], ["Ga", 0.6646, 0.6666, 0.0523], ["Ga", 0.8337, 0.9995, 0.0517], ["Ga", 0.6673, 0.1672, 0.0527], ["Ga", 0.8336, 0.4979, 0.0526], ["Ga", 0.0033, 0.8362, 0.0522], ["Ga", 0.9968, 0.3334, 0.0525], ["N", 0.0, 0.5, 0.0648], ["N", 0.1667, 0.8333, 0.0648], ["N", 0.0, 0.0, 0.0648], ["N", 0.1667, 0.3333, 0.0648], ["N", 0.3333, 0.6667, 0.0648], ["N", 0.3333, 0.1667, 0.0648], ["N", 0.5, 0.5, 0.0648], ["N", 0.6667, 0.8333, 0.0648], ["N", 0.5, 0.0, 0.0648], ["N", 0.6667, 0.3333, 0.0648], ["N", 0.8333, 0.6667, 0.0648], ["N", 0.8333, 0.1667, 0.0648], ["Ga", 0.0, 0.5, 0.104], ["Ga", 0.1667, 0.8333, 0.104], ["Ga", 0.0, 0.0, 0.104], ["Ga", 0.1667, 0.3333, 0.104], ["Ga", 0.3333, 0.6667, 0.104], ["Ga", 0.3333, 0.1667, 0.104], ["Ga", 0.5, 0.5, 0.104], ["Ga", 0.6667, 0.8333, 0.104], ["Ga", 0.5, 0.0, 0.104], ["Ga", 0.6667, 0.3333, 0.104], ["Ga", 0.8333, 0.6667, 0.104], ["Ga", 0.8333, 0.1667, 0.104], ["N", 0.1667, 0.6667, 0.1169], ["N", 0.3333, 1.0, 0.1169], ["N", 0.1667, 0.1667, 0.1169], ["N", 0.3333, 0.5, 0.1169], ["N", 0.5, 0.8333, 0.1169], ["N", 0.5, 0.3333, 0.1169], ["N", 0.6667, 0.6667, 0.1169], ["N", 0.8333, 1.0, 0.1169], ["N", 0.6667, 0.1667, 0.1169], ["N", 0.8333, 0.5, 0.1169], ["N", 0.0, 0.8333, 0.1169], ["N", 1.0, 0.3333, 0.1169], ["Ga", 0.1667, 0.6667, 0.1561], ["Ga", 0.3333, 1.0, 0.1561], ["Ga", 0.1667, 0.1667, 0.1561], ["Ga", 0.3333, 0.5, 0.1561], ["Ga", 0.5, 0.8333, 0.1561], ["Ga", 0.5, 0.3333, 0.1561], ["Ga", 0.6667, 0.6667, 0.1561], ["Ga", 0.8333, 1.0, 0.1561], ["Ga", 0.6667, 0.1667, 0.1561], ["Ga", 0.8333, 0.5, 0.1561], ["Ga", 0.0, 0.8333, 0.1561], ["Ga", 1.0, 0.3333, 0.1561], ["N", 0.0, 0.5, 0.1689], ["N", 0.1667, 0.8333, 0.1689], ["N", 0.0, 0.0, 0.1689], ["N", 0.1667, 0.3333, 0.1689], ["N", 0.3333, 0.6667, 0.1689], ["N", 0.3333, 0.1667, 0.1689], ["N", 0.5, 0.5, 0.1689], ["N", 0.6667, 0.8333, 0.1689], ["N", 0.5, 0.0, 0.1689], ["N", 0.6667, 0.3333, 0.1689], ["N", 0.8333, 0.6667, 0.1689], ["N", 0.8333, 0.1667, 0.1689], ["Ga", 0.0, 0.5, 0.2081], ["Ga", 0.1667, 0.8333, 0.2081], ["Ga", 0.0, 0.0, 0.2081], ["Ga", 0.1667, 0.3333, 0.2081], ["Ga", 0.3333, 0.6667, 0.2081], ["Ga", 0.3333, 0.1667, 0.2081], ["Ga", 0.5, 0.5, 0.2081], ["Ga", 0.6667, 0.8333, 0.2081], ["Ga", 0.5, 0.0, 0.2081], ["Ga", 0.6667, 0.3333, 0.2081], ["Ga", 0.8333, 0.6667, 0.2081], ["Ga", 0.8333, 0.1667, 0.2081], ["N", 0.1667, 0.6667, 0.2209], ["N", 0.3333, 1.0, 0.2209], ["N", 0.1667, 0.1667, 0.2209], ["N", 0.3333, 0.5, 0.2209], ["N", 0.5, 0.8333, 0.2209], ["N", 0.5, 0.3333, 0.2209], ["N", 0.6667, 0.6667, 0.2209], ["N", 0.8333, 1.0, 0.2209], ["N", 0.6667, 0.1667, 0.2209], ["N", 0.8333, 0.5, 0.2209], ["N", 0.0, 0.8333, 0.2209], ["N", 1.0, 0.3333, 0.2209], ["H", 0.3333, 1.0, 0.2413], ["H", 0.1667, 0.1667, 0.2413], ["H", 0.3333, 0.5, 0.2413], ["H", 0.5, 0.8333, 0.2413], ["H", 0.6667, 0.6667, 0.2413], ["H", 0.6667, 0.1667, 0.2413], ["H", 0.8333, 0.5, 0.2413], ["H", 0.0, 0.8333, 0.2413], ["H", 1.0, 0.3333, 0.2413], ["Ti", 0.3005, 0.4291, 0.784], ["O", 0.7554, 0.5642, 0.8359], ["O", 0.8553, 0.2906, 0.7919], ["Ti", 0.4342, 0.11, 0.6764], ["Sr", 0.9733, 0.6068, 0.8738], ["Ti", 0.0955, 0.9339, 0.9369], ["N", 0.1066, 0.3189, 0.7052], ["N", 0.3935, 0.2045, 0.6509], ["Sr", 0.8318, 0.5026, 0.7909], ["O", 0.1821, 0.8861, 0.6007], ["N", 0.6481, 0.9739, 0.7911], ["O", 0.1331, 0.0657, 0.6911], ["Sr", 0.6563, 0.0093, 0.7023], ["Sr", 0.9878, 0.322, 0.7504], ["N", 0.2074, 0.0757, 0.909], ["N", 0.9447, 0.061, 0.7382], ["O", 0.6501, 0.4304, 0.7531], ["Ti", 0.6808, 0.1565, 0.7804], ["Ti", 0.1391, 0.8654, 0.8226], ["N", 0.0126, 0.0132, 0.9595], ["O", 0.4815, 0.8085, 0.8846], ["Ti", 0.8831, 0.0548, 0.9402], ["O", 0.1737, 0.671, 0.9081], ["N", 0.9915, 0.8251, 0.8462], ["Sr", 0.604, 0.296, 0.6229], ["O", 0.9034, 0.8048, 0.6495], ["O", 0.1639, 0.2081, 0.8607], ["Sr", 0.2541, 0.3069, 0.9434], ["Sr", 0.2474, 0.3291, 0.6519], ["Sr", 0.4782, 0.9503, 0.8281], ["O", 0.3243, 0.6715, 0.6014], ["O", 0.3623, 0.1882, 0.5979], ["O", 0.7744, 0.3846, 0.8912], ["Ti", 0.163, 0.6733, 0.9456], ["N", 0.5406, 0.1122, 0.9171], ["O", 0.8061, 0.1313, 0.9635], ["Sr", 0.8555, 0.3273, 0.9334], ["Sr", 0.3491, 0.3555, 0.7199], ["Sr", 0.8436, 0.9758, 0.6355], ["N", 0.4626, 0.1946, 0.714], ["O", 0.6611, 0.3158, 0.9632], ["N", 0.7658, 0.9538, 0.9082], ["Sr", 0.3187, 0.9274, 0.8874], ["Ti", 0.0917, 0.9192, 0.6689], ["Sr", 0.7052, 0.6657, 0.9354], ["N", 0.104, 0.7044, 0.7963], ["N", 0.9201, 0.6926, 0.7526], ["N", 0.1649, 0.8383, 0.9589], ["O", 0.5873, 0.2195, 0.8021], ["Ti", 0.1019, 0.8035, 0.7639], ["N", 0.1577, 0.358, 0.6052], ["N", 0.7223, 0.6311, 0.7008], ["O", 0.4213, 0.5271, 0.6831], ["Ti", 0.6204, 0.2121, 0.8858], ["Ti", 0.2659, 0.0596, 0.6249], ["O", 0.4134, 0.5439, 0.7584], ["O", 0.0062, 0.2171, 0.9251], ["Sr", 0.9807, 0.9866, 0.8806], ["O", 0.4561, 0.2135, 0.8731], ["O", 0.7756, 0.7769, 0.7975], ["O", 0.4418, 0.0168, 0.7619], ["O", 0.0058, 0.518, 0.5976], ["Ti", 0.831, 0.6453, 0.6692], ["Ti", 0.7809, 0.9447, 0.8063], ["O", 0.1462, 0.5238, 0.6512], ["Sr", 0.015, 0.2721, 0.8292], ["Ti", 0.2953, 0.2262, 0.8846], ["Ti", 0.0113, 0.1335, 0.7022], ["Sr", 0.5426, 0.3531, 0.8349], ["O", 0.1551, 0.4544, 0.7941], ["O", 0.4931, 0.0142, 0.9678], ["O", 0.2046, 0.2571, 0.7647], ["O", 0.8783, 0.1116, 0.6765], ["O", 0.843, 0.4381, 0.7132], ["O", 0.3731, 0.7032, 0.8105], ["Ti", 0.3529, 0.0073, 0.7313], ["Ti", 0.1571, 0.5166, 0.6146], ["O", 0.0966, 0.9377, 0.7896], ["Ti", 0.8762, 0.6196, 0.7188], ["O", 0.1067, 0.0501, 0.6373], ["O", 0.2201, 0.7806, 0.74], ["O", 0.6957, 0.835, 0.9622], ["O", 0.2212, 0.7733, 0.8448], ["Sr", 0.2911, 0.5666, 0.8812], ["N", 0.9995, 0.7224, 0.6897], ["N", 0.6556, 0.0932, 0.8646], ["O", 0.3246, 0.6806, 0.9609], ["O", 0.3029, 0.0265, 0.8276], ["O", 0.1923, 0.0084, 0.7451], ["O", 0.403, 0.935, 0.702], ["O", 0.6115, 0.8176, 0.6633], ["O", 0.3483, 0.1702, 0.9635], ["Sr", 0.5343, 0.8773, 0.9369], ["O", 0.8096, 0.5019, 0.6489], ["O", 0.5454, 0.0474, 0.6019], ["O", 0.1036, 0.5006, 0.8472], ["N", 0.0154, 0.5214, 0.9605], ["O", 0.8317, 0.8868, 0.5899], ["O", 0.5644, 0.7685, 0.7201], ["Sr", 0.9415, 0.6878, 0.6112], ["Ti", 0.6545, 0.3106, 0.7289], ["Ti", 0.8132, 0.7492, 0.8334], ["Sr", 0.9145, 0.356, 0.6724], ["Sr", 0.2193, 0.7026, 0.6916], ["Ti", 0.0571, 0.0658, 0.7643], ["O", 0.353, 0.3962, 0.9], ["Sr", 0.4236, 0.7811, 0.7629], ["Ti", 0.5778, 0.6865, 0.6894], ["O", 0.4984, 0.5007, 0.9607], ["O", 0.9562, 0.7999, 0.9161], ["Ti", 0.5026, 0.1604, 0.9501], ["O", 0.3866, 0.3823, 0.808], ["O", 0.9583, 0.0823, 0.7956], ["O", 0.604, 0.1403, 0.6653], ["Sr", 0.3531, 0.1532, 0.7864], ["Sr", 0.4402, 0.866, 0.6324], ["N", 0.6792, 0.5052, 0.5865], ["Ti", 0.1923, 0.6273, 0.8185], ["Sr", 0.6722, 0.6769, 0.7532], ["N", 0.7565, 0.888, 0.8449], ["N", 0.7121, 0.1958, 0.7428], ["Ti", 0.6663, 0.9365, 0.8763], ["N", 0.2547, 0.9279, 0.6574]]}, "structure_after_r2scan": {"lattice_angstrom": [[9.567, 5.524, 0.0], [-9.567, 5.524, 0.0], [0.0, 0.0, 49.923]], "sites_fractional": [["Ga", 0.0061, 0.5035, 0.5599], ["Ga", 0.1721, 0.8387, 0.5643], ["Ga", 0.9767, 0.983, 0.5632], ["Ga", 0.1694, 0.3296, 0.5674], ["Ga", 0.3393, 0.6666, 0.5641], ["Ga", 0.329, 0.1608, 0.5625], ["Ga", 0.5186, 0.4981, 0.5635], ["Ga", 0.6844, 0.8425, 0.5617], ["Ga", 0.5072, 0.0084, 0.5659], ["Ga", 0.6693, 0.3566, 0.561], ["Ga", 0.8105, 0.6481, 0.5597], ["Ga", 0.8365, 0.1774, 0.5546], ["N", 0.1754, 0.6727, 0.5498], ["N", 0.338, 0.9988, 0.5498], ["N", 0.1548, 0.1558, 0.5521], ["N", 0.341, 0.4973, 0.5523], ["N", 0.5088, 0.8386, 0.5524], ["N", 0.4904, 0.3248, 0.5475], ["N", 0.6623, 0.6726, 0.5467], ["N", 0.8339, 0.0117, 0.5462], ["N", 0.6687, 0.1799, 0.5505], ["N", 0.8436, 0.5021, 0.5461], ["N", 0.9927, 0.8235, 0.5511], ["N", 0.0097, 0.3379, 0.5489], ["Ga", 0.1689, 0.669, 0.5107], ["Ga", 0.334, 0.9999, 0.5109], ["Ga", 0.1647, 0.1657, 0.5118], ["Ga", 0.335, 0.4993, 0.5121], ["Ga", 0.501, 0.8339, 0.5117], ["Ga", 0.4978, 0.3323, 0.5095], ["Ga", 0.6651, 0.6668, 0.5089], ["Ga", 0.8336, 0.9999, 0.5082], ["Ga", 0.664, 0.168, 0.5101], ["Ga", 0.8347, 0.5001, 0.5085], ["Ga", 0.9997, 0.8317, 0.5111], ["Ga", 0.0039, 0.3357, 0.5095], ["N", 0.0, 0.5, 0.4972], ["N", 0.1667, 0.8333, 0.4972], ["N", 0.0, 0.0, 0.4972], ["N", 0.1667, 0.3333, 0.4972], ["N", 0.3333, 0.6667, 0.4972], ["N", 0.3333, 0.1667, 0.4972], ["N", 0.5, 0.5, 0.4972], ["N", 0.6667, 0.8333, 0.4972], ["N", 0.5, 0.0, 0.4972], ["N", 0.6667, 0.3333, 0.4972], ["N", 0.8333, 0.6667, 0.4972], ["N", 0.8333, 0.1667, 0.4972], ["Ga", 0.0, 0.5, 0.458], ["Ga", 0.1667, 0.8333, 0.458], ["Ga", 0.0, 0.0, 0.458], ["Ga", 0.1667, 0.3333, 0.458], ["Ga", 0.3333, 0.6667, 0.458], ["Ga", 0.3333, 0.1667, 0.458], ["Ga", 0.5, 0.5, 0.458], ["Ga", 0.6667, 0.8333, 0.458], ["Ga", 0.5, 0.0, 0.458], ["Ga", 0.6667, 0.3333, 0.458], ["Ga", 0.8333, 0.6667, 0.458], ["Ga", 0.8333, 0.1667, 0.458], ["N", 0.1667, 0.6667, 0.4451], ["N", 0.3333, 1.0, 0.4451], ["N", 0.1667, 0.1667, 0.4451], ["N", 0.3333, 0.5, 0.4451], ["N", 0.5, 0.8333, 0.4451], ["N", 0.5, 0.3333, 0.4451], ["N", 0.6667, 0.6667, 0.4451], ["N", 0.8333, 1.0, 0.4451], ["N", 0.6667, 0.1667, 0.4451], ["N", 0.8333, 0.5, 0.4451], ["N", 0.0, 0.8333, 0.4451], ["N", 1.0, 0.3333, 0.4451], ["Ga", 0.1667, 0.6667, 0.4059], ["Ga", 0.3333, 1.0, 0.4059], ["Ga", 0.1667, 0.1667, 0.4059], ["Ga", 0.3333, 0.5, 0.4059], ["Ga", 0.5, 0.8333, 0.4059], ["Ga", 0.5, 0.3333, 0.4059], ["Ga", 0.6667, 0.6667, 0.4059], ["Ga", 0.8333, 1.0, 0.4059], ["Ga", 0.6667, 0.1667, 0.4059], ["Ga", 0.8333, 0.5, 0.4059], ["Ga", 0.0, 0.8333, 0.4059], ["Ga", 1.0, 0.3333, 0.4059], ["N", 0.0, 0.5, 0.3931], ["N", 0.1667, 0.8333, 0.3931], ["N", 0.0, 0.0, 0.3931], ["N", 0.1667, 0.3333, 0.3931], ["N", 0.3333, 0.6667, 0.3931], ["N", 0.3333, 0.1667, 0.3931], ["N", 0.5, 0.5, 0.3931], ["N", 0.6667, 0.8333, 0.3931], ["N", 0.5, 0.0, 0.3931], ["N", 0.6667, 0.3333, 0.3931], ["N", 0.8333, 0.6667, 0.3931], ["N", 0.8333, 0.1667, 0.3931], ["Ga", 0.0, 0.5, 0.3539], ["Ga", 0.1667, 0.8333, 0.3539], ["Ga", 0.0, 0.0, 0.3539], ["Ga", 0.1667, 0.3333, 0.3539], ["Ga", 0.3333, 0.6667, 0.3539], ["Ga", 0.3333, 0.1667, 0.3539], ["Ga", 0.5, 0.5, 0.3539], ["Ga", 0.6667, 0.8333, 0.3539], ["Ga", 0.5, 0.0, 0.3539], ["Ga", 0.6667, 0.3333, 0.3539], ["Ga", 0.8333, 0.6667, 0.3539], ["Ga", 0.8333, 0.1667, 0.3539], ["N", 0.1667, 0.6667, 0.3411], ["N", 0.3333, 1.0, 0.3411], ["N", 0.1667, 0.1667, 0.3411], ["N", 0.3333, 0.5, 0.3411], ["N", 0.5, 0.8333, 0.3411], ["N", 0.5, 0.3333, 0.3411], ["N", 0.6667, 0.6667, 0.3411], ["N", 0.8333, 1.0, 0.3411], ["N", 0.6667, 0.1667, 0.3411], ["N", 0.8333, 0.5, 0.3411], ["N", 0.0, 0.8333, 0.3411], ["N", 1.0, 0.3333, 0.3411], ["H", 0.3333, 1.0, 0.3207], ["H", 0.1667, 0.1667, 0.3207], ["H", 0.3333, 0.5, 0.3207], ["H", 0.5, 0.8333, 0.3207], ["H", 0.6667, 0.6667, 0.3207], ["H", 0.6667, 0.1667, 0.3207], ["H", 0.8333, 0.5, 0.3207], ["H", 0.0, 0.8333, 0.3207], ["H", 1.0, 0.3333, 0.3207], ["Ga", 0.0011, 0.5014, 0.9973], ["Ga", 0.167, 0.8336, 0.9969], ["Ga", 0.996, 0.9983, 0.9972], ["Ga", 0.163, 0.3336, 0.0081], ["Ga", 0.3304, 0.6675, 0.998], ["Ga", 0.3343, 0.1646, 0.0002], ["Ga", 0.4975, 0.4957, 0.9961], ["Ga", 0.669, 0.8335, 0.9981], ["Ga", 0.497, 0.9978, 0.0035], ["Ga", 0.6636, 0.3295, 0.9993], ["Ga", 0.8338, 0.6663, 0.0067], ["Ga", 0.8252, 0.158, 0.9997], ["N", 0.1657, 0.6674, 0.0125], ["N", 0.3273, 0.9969, 0.0138], ["N", 0.1654, 0.1653, 0.0123], ["N", 0.3331, 0.5015, 0.0121], ["N", 0.5001, 0.8291, 0.0124], ["N", 0.4996, 0.3336, 0.0126], ["N", 0.6635, 0.6631, 0.0122], ["N", 0.8336, 0.9975, 0.0131], ["N", 0.6664, 0.1668, 0.0139], ["N", 0.8318, 0.4968, 0.0123], ["N", 0.0011, 0.8353, 0.0124], ["N", 0.993, 0.3299, 0.0126], ["Ga", 0.167, 0.6676, 0.051], ["Ga", 0.3316, 0.9989, 0.0521], ["Ga", 0.1665, 0.1641, 0.0523], ["Ga", 0.3361, 0.5032, 0.052], ["Ga", 0.5001, 0.8321, 0.0515], ["Ga", 0.5003, 0.3339, 0.0513], ["Ga", 0.6644, 0.6664, 0.0518], ["Ga", 0.8334, 0.9994, 0.0515], ["Ga", 0.6669, 0.1671, 0.0523], ["Ga", 0.8331, 0.4977, 0.0521], ["Ga", 0.0028, 0.8357, 0.0519], ["Ga", 0.9964, 0.3329, 0.0523], ["N", 0.0, 0.5, 0.0648], ["N", 0.1667, 0.8333, 0.0648], ["N", 0.0, 0.0, 0.0648], ["N", 0.1667, 0.3333, 0.0648], ["N", 0.3333, 0.6667, 0.0648], ["N", 0.3333, 0.1667, 0.0648], ["N", 0.5, 0.5, 0.0648], ["N", 0.6667, 0.8333, 0.0648], ["N", 0.5, 0.0, 0.0648], ["N", 0.6667, 0.3333, 0.0648], ["N", 0.8333, 0.6667, 0.0648], ["N", 0.8333, 0.1667, 0.0648], ["Ga", 0.0, 0.5, 0.104], ["Ga", 0.1667, 0.8333, 0.104], ["Ga", 0.0, 0.0, 0.104], ["Ga", 0.1667, 0.3333, 0.104], ["Ga", 0.3333, 0.6667, 0.104], ["Ga", 0.3333, 0.1667, 0.104], ["Ga", 0.5, 0.5, 0.104], ["Ga", 0.6667, 0.8333, 0.104], ["Ga", 0.5, 0.0, 0.104], ["Ga", 0.6667, 0.3333, 0.104], ["Ga", 0.8333, 0.6667, 0.104], ["Ga", 0.8333, 0.1667, 0.104], ["N", 0.1667, 0.6667, 0.1169], ["N", 0.3333, 1.0, 0.1169], ["N", 0.1667, 0.1667, 0.1169], ["N", 0.3333, 0.5, 0.1169], ["N", 0.5, 0.8333, 0.1169], ["N", 0.5, 0.3333, 0.1169], ["N", 0.6667, 0.6667, 0.1169], ["N", 0.8333, 1.0, 0.1169], ["N", 0.6667, 0.1667, 0.1169], ["N", 0.8333, 0.5, 0.1169], ["N", 0.0, 0.8333, 0.1169], ["N", 1.0, 0.3333, 0.1169], ["Ga", 0.1667, 0.6667, 0.1561], ["Ga", 0.3333, 1.0, 0.1561], ["Ga", 0.1667, 0.1667, 0.1561], ["Ga", 0.3333, 0.5, 0.1561], ["Ga", 0.5, 0.8333, 0.1561], ["Ga", 0.5, 0.3333, 0.1561], ["Ga", 0.6667, 0.6667, 0.1561], ["Ga", 0.8333, 1.0, 0.1561], ["Ga", 0.6667, 0.1667, 0.1561], ["Ga", 0.8333, 0.5, 0.1561], ["Ga", 0.0, 0.8333, 0.1561], ["Ga", 1.0, 0.3333, 0.1561], ["N", 0.0, 0.5, 0.1689], ["N", 0.1667, 0.8333, 0.1689], ["N", 0.0, 0.0, 0.1689], ["N", 0.1667, 0.3333, 0.1689], ["N", 0.3333, 0.6667, 0.1689], ["N", 0.3333, 0.1667, 0.1689], ["N", 0.5, 0.5, 0.1689], ["N", 0.6667, 0.8333, 0.1689], ["N", 0.5, 0.0, 0.1689], ["N", 0.6667, 0.3333, 0.1689], ["N", 0.8333, 0.6667, 0.1689], ["N", 0.8333, 0.1667, 0.1689], ["Ga", 0.0, 0.5, 0.2081], ["Ga", 0.1667, 0.8333, 0.2081], ["Ga", 0.0, 0.0, 0.2081], ["Ga", 0.1667, 0.3333, 0.2081], ["Ga", 0.3333, 0.6667, 0.2081], ["Ga", 0.3333, 0.1667, 0.2081], ["Ga", 0.5, 0.5, 0.2081], ["Ga", 0.6667, 0.8333, 0.2081], ["Ga", 0.5, 0.0, 0.2081], ["Ga", 0.6667, 0.3333, 0.2081], ["Ga", 0.8333, 0.6667, 0.2081], ["Ga", 0.8333, 0.1667, 0.2081], ["N", 0.1667, 0.6667, 0.2209], ["N", 0.3333, 1.0, 0.2209], ["N", 0.1667, 0.1667, 0.2209], ["N", 0.3333, 0.5, 0.2209], ["N", 0.5, 0.8333, 0.2209], ["N", 0.5, 0.3333, 0.2209], ["N", 0.6667, 0.6667, 0.2209], ["N", 0.8333, 1.0, 0.2209], ["N", 0.6667, 0.1667, 0.2209], ["N", 0.8333, 0.5, 0.2209], ["N", 0.0, 0.8333, 0.2209], ["N", 1.0, 0.3333, 0.2209], ["H", 0.3333, 1.0, 0.2413], ["H", 0.1667, 0.1667, 0.2413], ["H", 0.3333, 0.5, 0.2413], ["H", 0.5, 0.8333, 0.2413], ["H", 0.6667, 0.6667, 0.2413], ["H", 0.6667, 0.1667, 0.2413], ["H", 0.8333, 0.5, 0.2413], ["H", 0.0, 0.8333, 0.2413], ["H", 1.0, 0.3333, 0.2413], ["Ti", 0.2655, 0.3962, 0.7857], ["O", 0.7329, 0.5409, 0.836], ["O", 0.8098, 0.2437, 0.7945], ["Ti", 0.3976, 0.0756, 0.6773], ["Sr", 0.9446, 0.5739, 0.8713], ["Ti", 0.0809, 0.9207, 0.9376], ["N", 0.07, 0.2847, 0.7064], ["N", 0.3617, 0.1752, 0.6517], ["Sr", 0.7922, 0.4609, 0.7896], ["O", 0.1705, 0.8634, 0.601], ["N", 0.6079, 0.9373, 0.7915], ["O", 0.0967, 0.0305, 0.6915], ["Sr", 0.6212, 0.9764, 0.7026], ["Sr", 0.9504, 0.2659, 0.7547], ["N", 0.1888, 0.057, 0.9093], ["N", 0.9117, 0.0215, 0.7387], ["O", 0.6377, 0.4236, 0.7482], ["Ti", 0.6363, 0.1234, 0.7807], ["Ti", 0.1144, 0.8263, 0.8231], ["N", 0.0046, 0.0088, 0.9596], ["O", 0.4582, 0.7905, 0.8818], ["Ti", 0.8637, 0.0366, 0.9404], ["O", 0.1555, 0.6534, 0.9085], ["N", 0.9696, 0.7978, 0.8469], ["Sr", 0.5765, 0.2674, 0.6241], ["O", 0.8721, 0.7697, 0.6494], ["O", 0.1385, 0.1759, 0.8606], ["Sr", 0.2337, 0.2868, 0.9423], ["Sr", 0.2182, 0.3011, 0.6528], ["Sr", 0.4441, 0.8846, 0.8307], ["O", 0.3147, 0.6583, 0.6013], ["O", 0.3419, 0.164, 0.5988], ["O", 0.7491, 0.362, 0.8908], ["Ti", 0.1517, 0.6595, 0.9457], ["N", 0.5207, 0.0926, 0.9167], ["O", 0.8014, 0.128, 0.9635], ["Sr", 0.8452, 0.3152, 0.9321], ["Sr", 0.3147, 0.3267, 0.7213], ["Sr", 0.8058, 0.9359, 0.6366], ["N", 0.4288, 0.1628, 0.7147], ["O", 0.6527, 0.3055, 0.9624], ["N", 0.7422, 0.9283, 0.9086], ["Sr", 0.2908, 0.9073, 0.8854], ["Ti", 0.0563, 0.8842, 0.6695], ["Sr", 0.6851, 0.6636, 0.9334], ["N", 0.071, 0.6645, 0.7967], ["N", 0.8896, 0.6638, 0.7526], ["N", 0.1525, 0.8246, 0.9591], ["O", 0.5621, 0.222, 0.7982], ["Ti", 0.069, 0.7688, 0.7647], ["N", 0.1524, 0.3439, 0.6047], ["N", 0.6873, 0.6063, 0.7], ["O", 0.3847, 0.4935, 0.6837], ["Ti", 0.5991, 0.1893, 0.8849], ["Ti", 0.2358, 0.0329, 0.6261], ["O", 0.3783, 0.5091, 0.7597], ["O", 0.9831, 0.1925, 0.9232], ["Sr", 0.959, 0.9607, 0.8813], ["O", 0.4325, 0.1882, 0.8726], ["O", 0.7463, 0.7506, 0.7973], ["O", 0.4121, 0.9896, 0.7633], ["O", 0.9991, 0.5, 0.597], ["Ti", 0.7998, 0.6104, 0.6693], ["Ti", 0.7485, 0.9165, 0.8057], ["O", 0.1254, 0.4978, 0.651], ["Sr", 0.9643, 0.2277, 0.8314], ["Ti", 0.2731, 0.2046, 0.884], ["Ti", 0.9769, 0.0992, 0.7028], ["Sr", 0.5187, 0.3348, 0.8351], ["O", 0.1085, 0.4064, 0.7953], ["O", 0.4859, 0.0055, 0.9675], ["O", 0.1719, 0.2228, 0.766], ["O", 0.8446, 0.0782, 0.677], ["O", 0.793, 0.4009, 0.7084], ["O", 0.3326, 0.6449, 0.8107], ["Ti", 0.3211, 0.9769, 0.7327], ["Ti", 0.1493, 0.5004, 0.6146], ["O", 0.068, 0.9005, 0.7916], ["Ti", 0.8294, 0.5811, 0.7196], ["O", 0.0729, 0.0169, 0.6374], ["O", 0.19, 0.7507, 0.7409], ["O", 0.6873, 0.8355, 0.962], ["O", 0.1871, 0.7252, 0.8455], ["Sr", 0.2636, 0.546, 0.8796], ["N", 0.9631, 0.6866, 0.6904], ["N", 0.6414, 0.0738, 0.8639], ["O", 0.3166, 0.6744, 0.9612], ["O", 0.2844, 0.9804, 0.8288], ["O", 0.1597, 0.9754, 0.7466], ["O", 0.3675, 0.9054, 0.7027], ["O", 0.5757, 0.7873, 0.6636], ["O", 0.34, 0.1623, 0.9633], ["Sr", 0.5135, 0.8642, 0.9355], ["O", 0.7844, 0.4694, 0.6484], ["O", 0.5425, 0.0346, 0.6017], ["O", 0.0613, 0.4571, 0.848], ["N", 0.0087, 0.5027, 0.9605], ["O", 0.8234, 0.8816, 0.5896], ["O", 0.5247, 0.7356, 0.7203], ["Sr", 0.9312, 0.6592, 0.6132], ["Ti", 0.6236, 0.2809, 0.7277], ["Ti", 0.7932, 0.7261, 0.8328], ["Sr", 0.8925, 0.3266, 0.6725], ["Sr", 0.189, 0.6722, 0.6925], ["Ti", 0.0257, 0.0278, 0.7646], ["O", 0.3275, 0.3756, 0.8987], ["Sr", 0.386, 0.7448, 0.7633], ["Ti", 0.5412, 0.6547, 0.6895], ["O", 0.4871, 0.4948, 0.9604], ["O", 0.9353, 0.7897, 0.9183], ["Ti", 0.4927, 0.1498, 0.9496], ["O", 0.3508, 0.3478, 0.8095], ["O", 0.9266, 0.0515, 0.795], ["O", 0.5621, 0.0979, 0.665], ["Sr", 0.3161, 0.118, 0.7894], ["Sr", 0.42, 0.8539, 0.6326], ["N", 0.675, 0.5006, 0.5868], ["Ti", 0.1512, 0.5778, 0.8183], ["Sr", 0.6403, 0.6546, 0.7532], ["N", 0.7319, 0.862, 0.8447], ["N", 0.6848, 0.1729, 0.744], ["Ti", 0.648, 0.9158, 0.8761], ["N", 0.2209, 0.8978, 0.6576]]}, "definitions": "The barrier for holes is the channel's valence edge less the insulator's, and that for electrons is the insulator's conduction edge less the channel's. By our own rule, the glass's valence edge passes over one filled level for every 20 anions, which in oxides usually puts it 0.2 to 0.7 eV under the highest, and with nitrogen can put it further. Its conduction edge passes over up to as many empty levels that are spread over fewer than ten atoms.", "run_times": ["r²SCAN and HSE06 on the channel's crystal (4 atoms): 11 s on 16 vCPUs (Intel Xeon).", "melt, quench and vibrations of the glass with PET-MAD, 6 runs (106 atoms): 2,241 to 2,331 s each on 4 vCPUs (AMD EPYC).", "r²SCAN relaxation of the glass in the DFT code, 6 runs (106 atoms): 180 to 660 s each on 16 vCPUs (AMD EPYC, Intel Xeon).", "levels of the glass in the DFT code, once with HSE06 and twice with dielectric-dependent PBE0, 6 runs (106 atoms): 313 to 678 s each on 16 vCPUs (AMD EPYC, Intel Xeon).", "melt and quench of the insulator on the channel with PET-MAD, 10 runs (291 atoms): 719 to 1,641 s each on 16 vCPUs (AMD EPYC, Intel Xeon).", "r²SCAN relaxation of the stack in the DFT code, 10 runs (381 atoms): 580 to 1,296 s each on 16 vCPUs (AMD EPYC, Intel Xeon)."]}